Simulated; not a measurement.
{"series": "Crystals in I4/mmm with 2 As, 2 Ni and 1 X in the primitive cell: Hall coefficients", "what_changes": "the element X, and at times its site or the structure's type", "about": "These values are gathered from the members' own records, and the series may have further members that aren't given here. A pair of members is compared in the methods that have both. The methods disagree on it if two put it in opposite orders, each by more than any stated margin, and it's otherwise too close to tell if one is within that margin. Signs are counted likewise. A percentage is null where the mean size is within the margin. Agreement between methods doesn't show that they're right.", "quantities": [{"quantity": "the mean weak-field Hall coefficient at 295 K, for equal mean free paths, in 1e-10 m³/C", "methods_and_checks": ["Plane-wave PAW DFT, on perfect crystals at zero pressure, some of which may really be disordered, or stable only at another pressure or temperature. The main method is r²SCAN. Every method takes the main one's 0 K lattice. The transport is semiclassical, and the scattering isn't calculated: all states are assumed to have equal paths. The mean is a third of the Hall tensor's trace, and is negative for electrons. Our Hall coefficients missed their lab check, which was fixed beforehand for equal paths. In 15 nonmagnetic compounds at room temperature, two of them silicides and none an aluminide, the main method's differed from the measured ones by a median 59%, with one sign wrong, and 5 of 14 elements' signs were wrong too. For equal times the compounds' differed by 57%, with no sign wrong. With the phonons' own scattering they differed by 39%, with no sign wrong, in the 14 that gave a value. Most of the measurements are of films or were read off figures, and three doubtful ones were left out. Other studies of three of our worst misses, which we looked for only afterwards, differ from those used by up to tenfold and lie nearer to ours, so these figures may overstate our errors up to twofold."], "members": [{"member": "CaNi2As2 (I4/mmm)", "note": "In HSE06 the program warned of a possible lower state, with a gap or unpaired spins, though true metals can get that warning too. None was searched for.", "r²SCAN": 1.0, "PBEsol": 1.11, "LAK": 0.992, "HSE06": 0.85, "r²SCAN with spin–orbit coupling": 0.994}, {"member": "SrNi2As2 (I4/mmm)", "note": "In HSE06 the program warned of a possible lower state, with a gap or unpaired spins, though true metals can get that warning too. None was searched for. In r²SCAN its bands' parts of the mean Hall coefficient for equal paths nearly cancel, so unequal scattering could change even its sign. In r²SCAN its ρλ differs 2.3-fold between directions, so a polycrystal's Hall coefficient can lie far from this mean.", "r²SCAN": 0.073, "PBEsol": 0.152, "LAK": 0.069, "HSE06": -0.086, "r²SCAN with spin–orbit coupling": 0.075}, {"member": "BaNi2As2 (I4/mmm)", "note": "In HSE06 the program warned of a possible lower state, with a gap or unpaired spins, though true metals can get that warning too. None was searched for. For a field along at least one axis, the Hall coefficient's sign depends on the scattering. In r²SCAN its bands' parts of the mean Hall coefficient for equal paths nearly cancel, so unequal scattering could change even its sign. In r²SCAN its ρλ differs 3.3-fold between directions, so a polycrystal's Hall coefficient can lie far from this mean.", "r²SCAN": -0.428, "PBEsol": -0.419, "LAK": -0.431, "HSE06": -0.341, "r²SCAN with spin–orbit coupling": -0.471}], "agreement": {"margin": 0.05, "all methods": {"on_each_member's_sign": {"agree": 2, "disagree": 1}, "on_each_pair's_order": {"agree": 3, "disagree": 0}}, "PBEsol against r²SCAN": {"on_each_member's_sign": {"agree": 3, "disagree": 0}, "on_each_pair's_order": {"agree": 3, "disagree": 0}, "mean_difference": 0.066, "mean_absolute_difference_as_percent_of_the_mean_size": 13.2, "mean_absolute_difference_in_changes_between_members_as_percent_of_their_mean_size": 7.1}, "LAK against r²SCAN": {"on_each_member's_sign": {"agree": 3, "disagree": 0}, "on_each_pair's_order": {"agree": 3, "disagree": 0}, "mean_difference": -0.005, "mean_absolute_difference_as_percent_of_the_mean_size": 1.0, "mean_absolute_difference_in_changes_between_members_as_percent_of_their_mean_size": 0.4}, "HSE06 against r²SCAN": {"on_each_member's_sign": {"agree": 2, "disagree": 1}, "on_each_pair's_order": {"agree": 3, "disagree": 0}, "mean_difference": -0.074, "mean_absolute_difference_as_percent_of_the_mean_size": 26.4, "mean_absolute_difference_in_changes_between_members_as_percent_of_their_mean_size": 17.2}, "r²SCAN with spin–orbit coupling against r²SCAN": {"on_each_member's_sign": {"agree": 3, "disagree": 0}, "on_each_pair's_order": {"agree": 3, "disagree": 0}, "mean_difference": -0.0157, "mean_absolute_difference_as_percent_of_the_mean_size": 3.4, "mean_absolute_difference_in_changes_between_members_as_percent_of_their_mean_size": 3.2}}}, {"quantity": "the mean weak-field Hall coefficient at 295 K, for equal relaxation times, in 1e-10 m³/C", "methods_and_checks": ["Plane-wave PAW DFT, on perfect crystals at zero pressure, some of which may really be disordered, or stable only at another pressure or temperature. The main method is r²SCAN. Every method takes the main one's 0 K lattice. The transport is semiclassical, and the scattering isn't calculated: all states are assumed to have equal times. The mean is a third of the Hall tensor's trace, and is negative for electrons. Our Hall coefficients missed their lab check, which was fixed beforehand for equal paths. In 15 nonmagnetic compounds at room temperature, two of them silicides and none an aluminide, the main method's differed from the measured ones by a median 59%, with one sign wrong, and 5 of 14 elements' signs were wrong too. For equal times the compounds' differed by 57%, with no sign wrong. With the phonons' own scattering they differed by 39%, with no sign wrong, in the 14 that gave a value. Most of the measurements are of films or were read off figures, and three doubtful ones were left out. Other studies of three of our worst misses, which we looked for only afterwards, differ from those used by up to tenfold and lie nearer to ours, so these figures may overstate our errors up to twofold."], "members": [{"member": "CaNi2As2 (I4/mmm)", "note": "In HSE06 the program warned of a possible lower state, with a gap or unpaired spins, though true metals can get that warning too. None was searched for.", "r²SCAN": 0.797, "PBEsol": 0.937, "LAK": 0.592, "HSE06": 0.558, "r²SCAN with spin–orbit coupling": 0.819}, {"member": "SrNi2As2 (I4/mmm)", "note": "In HSE06 the program warned of a possible lower state, with a gap or unpaired spins, though true metals can get that warning too. None was searched for. In r²SCAN its bands' parts of the mean Hall coefficient for equal paths nearly cancel, so unequal scattering could change even its sign. In r²SCAN its ρλ differs 2.3-fold between directions, so a polycrystal's Hall coefficient can lie far from this mean.", "r²SCAN": 0.386, "PBEsol": 0.423, "LAK": 0.372, "HSE06": 0.251, "r²SCAN with spin–orbit coupling": 0.432}, {"member": "BaNi2As2 (I4/mmm)", "note": "In HSE06 the program warned of a possible lower state, with a gap or unpaired spins, though true metals can get that warning too. None was searched for. For a field along at least one axis, the Hall coefficient's sign depends on the scattering. In r²SCAN its bands' parts of the mean Hall coefficient for equal paths nearly cancel, so unequal scattering could change even its sign. In r²SCAN its ρλ differs 3.3-fold between directions, so a polycrystal's Hall coefficient can lie far from this mean.", "r²SCAN": -0.49, "PBEsol": -0.573, "LAK": -0.424, "HSE06": -0.364, "r²SCAN with spin–orbit coupling": -0.477}], "agreement": {"margin": 0.05, "all methods": {"on_each_member's_sign": {"agree": 3, "disagree": 0}, "on_each_pair's_order": {"agree": 3, "disagree": 0}}, "PBEsol against r²SCAN": {"on_each_member's_sign": {"agree": 3, "disagree": 0}, "on_each_pair's_order": {"agree": 3, "disagree": 0}, "mean_difference": 0.0313, "mean_absolute_difference_as_percent_of_the_mean_size": 15.5, "mean_absolute_difference_in_changes_between_members_as_percent_of_their_mean_size": 17.3}, "LAK against r²SCAN": {"on_each_member's_sign": {"agree": 3, "disagree": 0}, "on_each_pair's_order": {"agree": 3, "disagree": 0}, "mean_difference": -0.051, "mean_absolute_difference_as_percent_of_the_mean_size": 17.0, "mean_absolute_difference_in_changes_between_members_as_percent_of_their_mean_size": 21.1}, "HSE06 against r²SCAN": {"on_each_member's_sign": {"agree": 3, "disagree": 0}, "on_each_pair's_order": {"agree": 3, "disagree": 0}, "mean_difference": -0.0827, "mean_absolute_difference_as_percent_of_the_mean_size": 29.9, "mean_absolute_difference_in_changes_between_members_as_percent_of_their_mean_size": 28.4}, "r²SCAN with spin–orbit coupling against r²SCAN": {"on_each_member's_sign": {"agree": 3, "disagree": 0}, "on_each_pair's_order": {"agree": 3, "disagree": 0}, "mean_difference": 0.027, "mean_absolute_difference_as_percent_of_the_mean_size": 4.8, "mean_absolute_difference_in_changes_between_members_as_percent_of_their_mean_size": 2.6}}}, {"quantity": "the transverse magnetoresistance at 295 K, in 10 T and for a path of 10 nm, in %", "methods_and_checks": ["Plane-wave PAW DFT, on perfect crystals at zero pressure, some of which may really be disordered, or stable only at another pressure or temperature. The main method is r²SCAN. Every method takes the main one's 0 K lattice. The transport is semiclassical, and the scattering isn't calculated: all states are assumed to have equal paths. It's a mean over three axes at right angles, and has no lab check."], "members": [{"member": "CaNi2As2 (I4/mmm)", "note": "In HSE06 the program warned of a possible lower state, with a gap or unpaired spins, though true metals can get that warning too. None was searched for. In r²SCAN and HSE06 the program warned that the magnetoresistance hadn't converged for some directions of the field.", "r²SCAN": 0.76, "PBEsol": 0.78, "LAK": 0.73, "HSE06": 0.7, "r²SCAN with spin–orbit coupling": 0.7}, {"member": "SrNi2As2 (I4/mmm)", "note": "In HSE06 the program warned of a possible lower state, with a gap or unpaired spins, though true metals can get that warning too. None was searched for.", "r²SCAN": 1.1, "PBEsol": 1.1, "LAK": 1.1, "HSE06": 1.1, "r²SCAN with spin–orbit coupling": 1.0}, {"member": "BaNi2As2 (I4/mmm)", "note": "In HSE06 the program warned of a possible lower state, with a gap or unpaired spins, though true metals can get that warning too. None was searched for.", "r²SCAN": 1.1, "PBEsol": 1.1, "LAK": 1.1, "HSE06": 1.1, "r²SCAN with spin–orbit coupling": 0.95}], "agreement": {"margin": 0.01, "all methods": {"on_each_member's_sign": {"agree": 3, "disagree": 0}, "on_each_pair's_order": {"agree": 2, "disagree": 0, "too_close_to_tell": 1}}, "PBEsol against r²SCAN": {"on_each_member's_sign": {"agree": 3, "disagree": 0}, "on_each_pair's_order": {"agree": 2, "disagree": 0, "too_close_to_tell": 1}, "mean_difference": 0.00667, "mean_absolute_difference_as_percent_of_the_mean_size": 0.7, "mean_absolute_difference_in_changes_between_members_as_percent_of_their_mean_size": 5.9}, "LAK against r²SCAN": {"on_each_member's_sign": {"agree": 3, "disagree": 0}, "on_each_pair's_order": {"agree": 2, "disagree": 0, "too_close_to_tell": 1}, "mean_difference": -0.01, "mean_absolute_difference_as_percent_of_the_mean_size": 1.0, "mean_absolute_difference_in_changes_between_members_as_percent_of_their_mean_size": 8.8}, "HSE06 against r²SCAN": {"on_each_member's_sign": {"agree": 3, "disagree": 0}, "on_each_pair's_order": {"agree": 2, "disagree": 0, "too_close_to_tell": 1}, "mean_difference": -0.02, "mean_absolute_difference_as_percent_of_the_mean_size": 2.0, "mean_absolute_difference_in_changes_between_members_as_percent_of_their_mean_size": 17.6}, "r²SCAN with spin–orbit coupling against r²SCAN": {"on_each_member's_sign": {"agree": 3, "disagree": 0}, "on_each_pair's_order": {"agree": 2, "disagree": 0, "too_close_to_tell": 1}, "mean_difference": -0.103, "mean_absolute_difference_as_percent_of_the_mean_size": 10.5, "mean_absolute_difference_in_changes_between_members_as_percent_of_their_mean_size": 26.5}}}]}